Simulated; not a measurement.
{"formula": "Hf2ZrNi4Ge4", "space_group": "Immm", "property": "electric field gradients and quadrupole couplings", "method": {"name": "r²SCAN", "program": "our DFT code", "known_error": "In our tests on 74 crystals, 83 quadrupole couplings of various elements lay typically 10% from the measured ones, and within 25% four times in five, though small ones can be far off."}, "notes": ["The gradients are for atoms at rest. Vzz is the tensor's principal value of largest size. A coupling is the size of eQVzz/h, for the isotope's tabulated quadrupole moment Q (Stone, IAEA, INDC(NDS)-0833, 2021). A site's number counts its element's sites in the structure's order.", "Spin–orbit coupling is left out, which can move the gradients at and beside Hf. In our tests it moved some heavy elements' by next to nothing, and Bi's in Bi₂Se₃ by over half.", "The gradient at Ni is less sure than the known error says. In our repeats of gradients over 0.3 × 10²¹ V/m² that passed our other checks, our DFT code's and VASP's sizes differed by over a quarter at 17 of 48 sites of Ni and 12 of 44 of Ir, against 4% of all others."], "caution": "Some of these results are doubtful; see the notes after them.", "structure": {"cell": {"a": 3.894, "b": 6.496, "c": 12.841}, "sites": [["Hf", "4i", 0, 0, 0.3718], ["Zr", "2b", 0, 0.5, 0.5], ["Ni", "8l", 0, 0.2, 0.1775], ["Ge", "4g", 0, 0.3019, 0], ["Ge", "4j", 0.5, 0, 0.2137]], "relaxed_in": "r²SCAN", "starting_structure": "a calculated one from the Open Quantum Materials Database"}, "values": {"sites": {"Hf": {"Vzz_1e21_V_per_m2": -9.54, "asymmetry": 0.66, "isotope": "177Hf", "quadrupole_coupling_size_MHz": 778, "highest_NQR_line_MHz": 159}, "Zr": {"Vzz_1e21_V_per_m2": -1.48, "asymmetry": 0.2, "isotope": "91Zr", "quadrupole_coupling_size_MHz": 6.3, "highest_NQR_line_MHz": 1.88}, "Ni": {"Vzz_1e21_V_per_m2": 0.87, "asymmetry": 0.43, "isotope": "61Ni", "quadrupole_coupling_size_MHz": 3.4, "highest_NQR_line_MHz": 1.75}, "Ge1": {"Vzz_1e21_V_per_m2": 7.62, "asymmetry": 0.29, "Vzz_axis": "along b (towards a neighbouring Ge)", "isotope": "73Ge", "quadrupole_coupling_size_MHz": 36.1, "highest_NQR_line_MHz": 5.98}, "Ge2": {"Vzz_1e21_V_per_m2": -4.66, "asymmetry": 0.89, "Vzz_axis": "along a", "isotope": "73Ge", "quadrupole_coupling_size_MHz": 22.1, "highest_NQR_line_MHz": 3.44}}}, "ground_state": {"method": "r²SCAN", "program": "our DFT code", "energy_above_hull_meV_per_atom": 0, "magnetic_order": "none"}, "notes_on_the_results": {"notes": ["By Löwdin's projections, Ge1's p orbital along the axis of Vzz holds 0.95 electrons, and the two across it 1.13 each on average; Ge2's p orbital along the axis of Vzz holds 1.17 electrons, and the two across it 1.09 each on average. These counts move charge from anions to cations, so they compare only between sites with like neighbours, and to about 0.03 electron. In our tests an imbalance of under 0.2 electron followed the gradient poorly.", "At Hf, Zr and Ni, a coarser mesh of k-points may change the gradient by up to a quarter, or by 0.04 × 10²¹ V/m² where it is small.", "Where the asymmetry is near 1, Vzz's sign and axis say little."]}, "run_times": {"this_property": ["Our DFT code, r²SCAN single point with electric field gradients (11 atoms, 1,280 k-points): 28 s on 16 vCPUs (AMD EPYC).", "Our DFT code, r²SCAN single point with electric field gradients (11 atoms, 512 k-points): 40 s on 4 vCPUs (AMD EPYC).", "Our DFT code, r²SCAN single point (11 atoms, 512 k-points): 53 s on 4 vCPUs (AMD EPYC).", "Together these used 14 vCPU-minutes."]}}